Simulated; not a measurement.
{"formula": "CuIn2AsTe2", "space_group": "I-4m2", "property": "quasiparticle band gap", "method": {"name": "G₀W₀ from HSE06 with the DFT code's correction for the incomplete basis, without phonons or spin–orbit coupling", "program": "The DFT code, with the basis correction from", "known_error": "In our tests on 40 compounds of Cu, G₀W₀ from HSE06 with the basis correction and the self-energy's diagonal alone missed 27 measured band gaps by 0.2 eV on average (by 5% in the median) and by 0.9 at worst, and was too wide in 20 and too narrow in 7. It lay from 0.15 eV above to 0.96 eV above the 13 measured optical gaps, which excitons can lower, and differed from them by 14% in the median. Spin–orbit coupling was included in 1 of those tests."}, "notes": ["Spin–orbit coupling on In and Te can narrow the gap by tenths of an eV or more where their p or d states form a band edge, above all a degenerate one."], "structure": {"cell": {"a": 4.356, "c": 18.507}, "sites": [["Cu", "2a", 0, 0, 0], ["In", "4e", 0, 0, 0.3309], ["As", "2c", 0, 0.5, 0.25], ["Te", "4f", 0, 0.5, 0.5735]], "relaxed_in": "r²SCAN+rVV10", "starting_structure": "a calculated one, made by putting other elements into a structure from the Materials Project or the Crystallography Open Database and relaxing it with the learned potential PET-OMat"}, "values": {"band_gap_eV": 0.78, "gap_type": "direct", "valence_top_at": "Γ", "conduction_bottom_at": "Γ", "least_direct_gap_eV": 0.78, "numerical_error_eV": 0.25, "quasiparticle_weight_at_valence_top": 0.75, "quasiparticle_weight_at_conduction_bottom": 0.78, "gap_between_the_same_states_in_HSE06_eV": 0.62, "gap_between_the_same_states_with_bare_exchange_eV": 5.8, "band_gap_with_spin_orbit_eV": null}, "ground_state": {"method": "r²SCAN+rVV10", "program": "dft", "energy_above_hull_meV_per_atom": 2, "band_gap_eV": 0.13, "band_gap_with_spin_orbit_eV": 0.0, "magnetic_order": "none"}, "notes_on_the_results": {"notes": ["On 147 k-points, with the screening and the empty bands cut off at 100 eV, G₀W₀'s gap is an unconverged 0.61 eV between the final edge states. Extrapolating the mesh, from 72 and 147 points, changes that by +0.03 eV. The DFT code's own correction for the incomplete basis, taken from two further runs on that finer mesh, one without it and one with it and with the program's own choice of bands and screening cutoff, changes it by +0.14 eV. The numerical error is about ±0.25 eV, mostly from the basis. The basis's share of that error isn't measured for this crystal, but is taken as 40% of the correction, and at least 0.25 eV.", "The compact d levels of Cu converge very slowly with the basis in GW, so where they form a band edge, the gap rests on the DFT code's correction for that basis, and may be off by a few tenths of an eV.", "The gap with spin–orbit coupling isn't given as a value. The coupling leaves r²SCAN with little or no gap. Adding its shifts all the same would leave 0.65 eV, which may be far out.", "As is usual, this G₀W₀ takes only the self-energy's diagonal, and linearises the quasiparticle equation. The weights Z are from the runs without the basis correction.", "The DFT code gives the quasiparticle levels and their correction for the basis, and our own scripts extrapolate them in k-points and interpolate them onto a denser mesh of k-points."]}, "run_times": {"this_property": ["G₀W₀@HSE06 quasiparticle energies with their ground state (6 atoms, 72 k-points, 445 bands, 100 eV screening cutoff): 52 s on 16 vCPUs (AMD EPYC).", "G₀W₀@HSE06 quasiparticle energies with their ground state (6 atoms, 147 k-points, 445 bands, 100 eV screening cutoff): 2.5 min on 60 vCPUs (Intel Xeon).", "r²SCAN+rVV10 single point with band energies, 2 runs (6 atoms, 147 k-points): 11 s (bands at 1 k-point) and 15 s (bands at 29 k-points) on 4 vCPUs (AMD EPYC).", "G₀W₀@HSE06 quasiparticle energies without the basis correction, with their ground state (6 atoms, 147 k-points, 445 bands, 100 eV screening cutoff): 5.5 min on 4 vCPUs (Intel Xeon).", "G₀W₀@HSE06 quasiparticle energies with the basis correction, with their ground state (6 atoms, 147 k-points, 276 bands, 100 eV screening cutoff): 4.1 min on 4 vCPUs (Intel Xeon).", "r²SCAN single point, 2 runs (6 atoms): 3 s (64 k-points) and 7 s (243 k-points) on 4 vCPUs (AMD EPYC 9R45).", "r²SCAN single point with band energies, 4 runs (6 atoms, 147 k-points): from 6 s (bands at 3 k-points) to 12 s (bands at 65 k-points) on 4 vCPUs, summing to 35 s.", "r²SCAN+SOC single point with band energies (6 atoms, 72 k-points, with a search for the band edges over many further k-points): 12 s on 16 vCPUs (AMD EPYC).", "Together these used 3.5 vCPU-hours."]}}